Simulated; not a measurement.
{"material": "amorphous Pr₀.₇Al₀.₃O₁.₅ on 4H-SiC", "family": "amorphous insulators on GaN and silicon carbide", "design": {"channel": "4H-SiC", "host": "Pr", "guest": "Al", "share": 0.3, "nitrogen": 0}, "what": "one periodic stack of amorphous Pr₀.₇Al₀.₃O₁.₅ and 4H-SiC(0001), with two interfaces", "formula": "Al12Pr28C120H24O72Si120", "method": "Quenched from the melt with the learned potential PET-MAD, and partly relaxed in r²SCAN (our DFT code) with the channel's inner planes held. The barriers use this stack's line-up, HSE06 edges for the channel, and dielectric-dependent PBE0 edges for the vibrating glass. The channel is two mirrored halves, whose backs are capped with hydrogen and face each other across a gap.", "check_against_measurements": {"summary": "Barriers for holes were compared with 18 photoemission values from three groups, mostly of simple oxides on GaN. A change of insulator within one group's values was 0.63 eV off, against 1.03 eV for predicting no change, but among the metal oxides alone it was hardly better than predicting no change. Barriers for electrons failed the same check (1.6 eV off, no better than no change), and oxynitrides, the interface's own dipole and the other properties are unchecked.", "properties": {"barrier for holes": {"bar": "missed, with an error in a change of 0.63 eV, where 0.5 was allowed and predicting no change gives 1.03", "least_change_taken_as_resolved": "0.65 eV"}}, "failed": {"barrier for electrons": "an error in a change of 1.63 eV, against a bar of 0.50 and 1.60 for predicting no change"}}, "known_limit": "Against 12 measured cases on GaN and SiC, ten of this method's conduction edges were within about 0.8 eV, as often high as low. MgO's was about 3 eV too low, and that of an oxide of Al and Ti 1.5 eV too high. So a change in the barrier for electrons between insulators was no better than predicting none. Where our DFT code holds a lanthanide's 4f shell in the core, it uses pslibrary's PAW files with an added f projector. That projector was set by agreement with VASP, so a repeat in VASP isn't wholly independent.", "caveats": ["The learned potential treated Pr as La. DFT has Pr with its 4f shell in the core, so the edges leave out any 4f levels.", "By our own rule, a cell is partly crystallised if its cations' strongest Bragg peak is over half a perfect crystal's. Glassy ones have 0.15 to 0.4 of it, and some lie between.", "The hybrid's gaps of these glasses can miss those of real films by about 2 eV either way. Silica's is 9.9 eV against a measured 8.9 (Afanas'ev and Stesmans, 2000), and MgO's barriers on GaN are 2.3 eV for holes and 0.1 for electrons, against a measured 1.2 and 2.8 (Supardan and colleagues, 2019)."], "quench_ps": 13.8, "partly_crystallised": false, "strongest_bragg_peak_of_the_cations": 0.251, "barriers_ev": {"electrons": 0.321, "holes": 1.888}, "r2scan_gap_at_one_k_point_ev": 1.868, "largest_force_left_ev_angstrom": 0.174, "structure_from_learned_potential": {"lattice_angstrom": [[9.228, 5.328, 0.0], [-9.228, 5.328, 0.0], [0.0, 0.0, 47.962]], "sites_fractional": [["Si", 0.9979, 0.5048, 0.5726], ["Si", 0.1672, 0.8343, 0.5672], ["Si", 0.0035, 0.0027, 0.5738], ["Si", 0.17, 0.3354, 0.5732], ["Si", 0.3325, 0.6678, 0.5728], ["Si", 0.3361, 0.1693, 0.5713], ["Si", 0.5019, 0.5052, 0.5698], ["Si", 0.6676, 0.8387, 0.5711], ["Si", 0.4965, 0.9963, 0.5719], ["Si", 0.6687, 0.3411, 0.5713], ["Si", 0.8338, 0.6686, 0.5705], ["Si", 0.8363, 0.1716, 0.5735], ["C", 0.1668, 0.6669, 0.5581], ["C", 0.3346, 0.0022, 0.5576], ["C", 0.1678, 0.168, 0.559], ["C", 0.3334, 0.5023, 0.5585], ["C", 0.4993, 0.8332, 0.5583], ["C", 0.5004, 0.3368, 0.5578], ["C", 0.669, 0.6719, 0.5574], ["C", 0.8368, 0.004, 0.5595], ["C", 0.6654, 0.1681, 0.5595], ["C", 0.8348, 0.504, 0.5575], ["C", 0.9998, 0.8358, 0.5582], ["C", 0.0028, 0.3382, 0.5596], ["Si", 0.1666, 0.6661, 0.5187], ["Si", 0.3337, 0.0004, 0.5184], ["Si", 0.1664, 0.167, 0.5195], ["Si", 0.3329, 0.5002, 0.5192], ["Si", 0.4999, 0.8331, 0.5191], ["Si", 0.4998, 0.3337, 0.5188], ["Si", 0.667, 0.6676, 0.5185], ["Si", 0.8343, 0.0011, 0.5197], ["Si", 0.6666, 0.1667, 0.5197], ["Si", 0.8336, 0.5004, 0.5187], ["Si", 0.9998, 0.8339, 0.5186], ["Si", 0.0004, 0.3341, 0.5198], ["C", 0.1667, 0.5, 0.5059], ["C", 0.3333, 0.8333, 0.5059], ["C", 0.1667, 1.0, 0.5059], ["C", 0.3333, 0.3333, 0.5059], ["C", 0.5, 0.6667, 0.5059], ["C", 0.5, 0.1667, 0.5059], ["C", 0.6667, 0.5, 0.5059], ["C", 0.8333, 0.8333, 0.5059], ["C", 0.6667, 1.0, 0.5059], ["C", 0.8333, 0.3333, 0.5059], ["C", 0.0, 0.6667, 0.5059], ["C", 0.0, 0.1667, 0.5059], ["Si", 0.1667, 0.5, 0.4664], ["Si", 0.3333, 0.8333, 0.4664], ["Si", 0.1667, 1.0, 0.4664], ["Si", 0.3333, 0.3333, 0.4664], ["Si", 0.5, 0.6667, 0.4664], ["Si", 0.5, 0.1667, 0.4664], ["Si", 0.6667, 0.5, 0.4664], ["Si", 0.8333, 0.8333, 0.4664], ["Si", 0.6667, 1.0, 0.4664], ["Si", 0.8333, 0.3333, 0.4664], ["Si", 0.0, 0.6667, 0.4664], ["Si", 0.0, 0.1667, 0.4664], ["C", 0.1667, 0.6667, 0.4532], ["C", 0.3333, 0.0, 0.4532], ["C", 0.1667, 0.1667, 0.4532], ["C", 0.3333, 0.5, 0.4532], ["C", 0.5, 0.8333, 0.4532], ["C", 0.5, 0.3333, 0.4532], ["C", 0.6667, 0.6667, 0.4532], ["C", 0.8333, 0.0, 0.4532], ["C", 0.6667, 0.1667, 0.4532], ["C", 0.8333, 0.5, 0.4532], ["C", 0.0, 0.8333, 0.4532], ["C", 0.0, 0.3333, 0.4532], ["Si", 0.1667, 0.6667, 0.4139], ["Si", 0.3333, 0.0, 0.4139], ["Si", 0.1667, 0.1667, 0.4139], ["Si", 0.3333, 0.5, 0.4139], ["Si", 0.5, 0.8333, 0.4139], ["Si", 0.5, 0.3333, 0.4139], ["Si", 0.6667, 0.6667, 0.4139], ["Si", 0.8333, 0.0, 0.4139], ["Si", 0.6667, 0.1667, 0.4139], ["Si", 0.8333, 0.5, 0.4139], ["Si", 0.0, 0.8333, 0.4139], ["Si", 0.0, 0.3333, 0.4139], ["C", 1.0, 0.5, 0.4009], ["C", 0.1667, 0.8333, 0.4009], ["C", 0.0, 0.0, 0.4009], ["C", 0.1667, 0.3333, 0.4009], ["C", 0.3333, 0.6667, 0.4009], ["C", 0.3333, 0.1667, 0.4009], ["C", 0.5, 0.5, 0.4009], ["C", 0.6667, 0.8333, 0.4009], ["C", 0.5, 1.0, 0.4009], ["C", 0.6667, 0.3333, 0.4009], ["C", 0.8333, 0.6667, 0.4009], ["C", 0.8333, 0.1667, 0.4009], ["Si", 1.0, 0.5, 0.3614], ["Si", 0.1667, 0.8333, 0.3614], ["Si", 0.0, 0.0, 0.3614], ["Si", 0.1667, 0.3333, 0.3614], ["Si", 0.3333, 0.6667, 0.3614], ["Si", 0.3333, 0.1667, 0.3614], ["Si", 0.5, 0.5, 0.3614], ["Si", 0.6667, 0.8333, 0.3614], ["Si", 0.5, 1.0, 0.3614], ["Si", 0.6667, 0.3333, 0.3614], ["Si", 0.8333, 0.6667, 0.3614], ["Si", 0.8333, 0.1667, 0.3614], ["C", 0.1667, 0.6667, 0.3482], ["C", 0.3333, 0.0, 0.3482], ["C", 0.1667, 0.1667, 0.3482], ["C", 0.3333, 0.5, 0.3482], ["C", 0.5, 0.8333, 0.3482], ["C", 0.5, 0.3333, 0.3482], ["C", 0.6667, 0.6667, 0.3482], ["C", 0.8333, 0.0, 0.3482], ["C", 0.6667, 0.1667, 0.3482], ["C", 0.8333, 0.5, 0.3482], ["C", 0.0, 0.8333, 0.3482], ["C", 0.0, 0.3333, 0.3482], ["H", 0.1667, 0.6667, 0.3259], ["H", 0.3333, 0.0, 0.3259], ["H", 0.1667, 0.1667, 0.3259], ["H", 0.3333, 0.5, 0.3259], ["H", 0.5, 0.8333, 0.3259], ["H", 0.5, 0.3333, 0.3259], ["H", 0.6667, 0.6667, 0.3259], ["H", 0.8333, 0.0, 0.3259], ["H", 0.6667, 0.1667, 0.3259], ["H", 0.8333, 0.5, 0.3259], ["H", 0.0, 0.8333, 0.3259], ["H", 0.0, 0.3333, 0.3259], ["Si", 0.9933, 0.4979, 0.0015], ["Si", 0.1646, 0.8306, 0.9994], ["Si", 0.9994, 0.9968, 0.9995], ["Si", 0.1703, 0.3469, 0.0012], ["Si", 0.336, 0.6718, 0.0022], ["Si", 0.3308, 0.1719, 0.9982], ["Si", 0.501, 0.5059, 0.9995], ["Si", 0.6692, 0.8374, 0.0001], ["Si", 0.5017, 0.0022, 0.9989], ["Si", 0.6668, 0.3309, 0.9991], ["Si", 0.8273, 0.6607, 0.9998], ["Si", 0.8443, 0.1684, 0.0011], ["C", 0.1654, 0.6659, 0.0132], ["C", 0.3326, 0.0029, 0.0114], ["C", 0.1644, 0.1707, 0.0118], ["C", 0.338, 0.5059, 0.0142], ["C", 0.5026, 0.8382, 0.0135], ["C", 0.5001, 0.336, 0.0114], ["C", 0.6663, 0.669, 0.0131], ["C", 0.8358, 0.9987, 0.0134], ["C", 0.6708, 0.1665, 0.0122], ["C", 0.8283, 0.4977, 0.0138], ["C", 0.9979, 0.83, 0.0124], ["C", 0.0019, 0.3374, 0.0145], ["Si", 0.1663, 0.6667, 0.0527], ["Si", 0.3332, 0.0008, 0.0517], ["Si", 0.1662, 0.1671, 0.052], ["Si", 0.3345, 0.5009, 0.0531], ["Si", 0.5008, 0.8347, 0.0527], ["Si", 0.5, 0.3339, 0.0518], ["Si", 0.6665, 0.6669, 0.0525], ["Si", 0.8337, 0.9994, 0.0527], ["Si", 0.6673, 0.1666, 0.0521], ["Si", 0.832, 0.4994, 0.0528], ["Si", 0.9995, 0.8327, 0.0522], ["Si", 0.0002, 0.3339, 0.0532], ["C", 0.1667, 0.5, 0.0655], ["C", 0.3333, 0.8333, 0.0655], ["C", 0.1667, 1.0, 0.0655], ["C", 0.3333, 0.3333, 0.0655], ["C", 0.5, 0.6667, 0.0655], ["C", 0.5, 0.1667, 0.0655], ["C", 0.6667, 0.5, 0.0655], ["C", 0.8333, 0.8333, 0.0655], ["C", 0.6667, 1.0, 0.0655], ["C", 0.8333, 0.3333, 0.0655], ["C", 0.0, 0.6667, 0.0655], ["C", 0.0, 0.1667, 0.0655], ["Si", 0.1667, 0.5, 0.105], ["Si", 0.3333, 0.8333, 0.105], ["Si", 0.1667, 1.0, 0.105], ["Si", 0.3333, 0.3333, 0.105], ["Si", 0.5, 0.6667, 0.105], ["Si", 0.5, 0.1667, 0.105], ["Si", 0.6667, 0.5, 0.105], ["Si", 0.8333, 0.8333, 0.105], ["Si", 0.6667, 1.0, 0.105], ["Si", 0.8333, 0.3333, 0.105], ["Si", 0.0, 0.6667, 0.105], ["Si", 0.0, 0.1667, 0.105], ["C", 0.1667, 0.6667, 0.1181], ["C", 0.3333, 0.0, 0.1181], ["C", 0.1667, 0.1667, 0.1181], ["C", 0.3333, 0.5, 0.1181], ["C", 0.5, 0.8333, 0.1181], ["C", 0.5, 0.3333, 0.1181], ["C", 0.6667, 0.6667, 0.1181], ["C", 0.8333, 0.0, 0.1181], ["C", 0.6667, 0.1667, 0.1181], ["C", 0.8333, 0.5, 0.1181], ["C", 0.0, 0.8333, 0.1181], ["C", 0.0, 0.3333, 0.1181], ["Si", 0.1667, 0.6667, 0.1575], ["Si", 0.3333, 0.0, 0.1575], ["Si", 0.1667, 0.1667, 0.1575], ["Si", 0.3333, 0.5, 0.1575], ["Si", 0.5, 0.8333, 0.1575], ["Si", 0.5, 0.3333, 0.1575], ["Si", 0.6667, 0.6667, 0.1575], ["Si", 0.8333, 0.0, 0.1575], ["Si", 0.6667, 0.1667, 0.1575], ["Si", 0.8333, 0.5, 0.1575], ["Si", 0.0, 0.8333, 0.1575], ["Si", 0.0, 0.3333, 0.1575], ["C", 1.0, 0.5, 0.1705], ["C", 0.1667, 0.8333, 0.1705], ["C", 0.0, 0.0, 0.1705], ["C", 0.1667, 0.3333, 0.1705], ["C", 0.3333, 0.6667, 0.1705], ["C", 0.3333, 0.1667, 0.1705], ["C", 0.5, 0.5, 0.1705], ["C", 0.6667, 0.8333, 0.1705], ["C", 0.5, 1.0, 0.1705], ["C", 0.6667, 0.3333, 0.1705], ["C", 0.8333, 0.6667, 0.1705], ["C", 0.8333, 0.1667, 0.1705], ["Si", 1.0, 0.5, 0.21], ["Si", 0.1667, 0.8333, 0.21], ["Si", 0.0, 0.0, 0.21], ["Si", 0.1667, 0.3333, 0.21], ["Si", 0.3333, 0.6667, 0.21], ["Si", 0.3333, 0.1667, 0.21], ["Si", 0.5, 0.5, 0.21], ["Si", 0.6667, 0.8333, 0.21], ["Si", 0.5, 1.0, 0.21], ["Si", 0.6667, 0.3333, 0.21], ["Si", 0.8333, 0.6667, 0.21], ["Si", 0.8333, 0.1667, 0.21], ["C", 0.1667, 0.6667, 0.2231], ["C", 0.3333, 0.0, 0.2231], ["C", 0.1667, 0.1667, 0.2231], ["C", 0.3333, 0.5, 0.2231], ["C", 0.5, 0.8333, 0.2231], ["C", 0.5, 0.3333, 0.2231], ["C", 0.6667, 0.6667, 0.2231], ["C", 0.8333, 0.0, 0.2231], ["C", 0.6667, 0.1667, 0.2231], ["C", 0.8333, 0.5, 0.2231], ["C", 0.0, 0.8333, 0.2231], ["C", 0.0, 0.3333, 0.2231], ["H", 0.1667, 0.6667, 0.2454], ["H", 0.3333, 0.0, 0.2454], ["H", 0.1667, 0.1667, 0.2454], ["H", 0.3333, 0.5, 0.2454], ["H", 0.5, 0.8333, 0.2454], ["H", 0.5, 0.3333, 0.2454], ["H", 0.6667, 0.6667, 0.2454], ["H", 0.8333, 0.0, 0.2454], ["H", 0.6667, 0.1667, 0.2454], ["H", 0.8333, 0.5, 0.2454], ["H", 0.0, 0.8333, 0.2454], ["H", 0.0, 0.3333, 0.2454], ["O", 0.8244, 0.3082, 0.861], ["O", 0.3484, 0.5385, 0.6548], ["Al", 0.1446, 0.4719, 0.7346], ["Pr", 0.2144, 0.939, 0.6322], ["O", 0.3127, 0.8662, 0.8623], ["Al", 0.4626, 0.2669, 0.8227], ["O", 0.5012, 0.5288, 0.9645], ["Pr", 0.3429, 0.5574, 0.8724], ["O", 0.6963, 0.0063, 0.6579], ["O", 0.5528, 0.1664, 0.8184], ["O", 0.8731, 0.3145, 0.663], ["Pr", 0.6909, 0.5827, 0.7812], ["O", 0.4832, 0.864, 0.7546], ["O", 0.838, 0.1769, 0.6068], ["O", 0.1086, 0.5636, 0.8809], ["O", 0.1482, 0.7884, 0.9125], ["O", 0.6628, 0.8277, 0.6057], ["O", 0.676, 0.3631, 0.6045], ["O", 0.0059, 0.8235, 0.6619], ["Pr", 0.1712, 0.9632, 0.8311], ["O", 0.6788, 0.1766, 0.7644], ["O", 0.8345, 0.5146, 0.9044], ["O", 0.792, 0.7806, 0.8155], ["O", 0.4587, 0.4266, 0.8926], ["O", 0.8786, 0.1684, 0.9678], ["Al", 0.6704, 0.6775, 0.618], ["O", 0.0081, 0.7564, 0.8583], ["Al", 0.7933, 0.1503, 0.6827], ["Pr", 0.7459, 0.6405, 0.8574], ["Pr", 0.1201, 0.6127, 0.7872], ["O", 0.7045, 0.0009, 0.8959], ["O", 0.3206, 0.181, 0.9639], ["O", 0.0125, 0.9923, 0.6075], ["Al", 0.8396, 0.9641, 0.814], ["O", 0.8079, 0.6403, 0.9658], ["O", 0.2937, 0.9947, 0.7263], ["O", 0.9761, 0.4893, 0.9678], ["Pr", 0.455, 0.8009, 0.6465], ["Pr", 0.4149, 0.0306, 0.7681], ["O", 0.2367, 0.1254, 0.661], ["O", 0.346, 0.1638, 0.6049], ["Pr", 0.8004, 0.2662, 0.8045], ["Pr", 0.9458, 0.172, 0.8652], ["O", 0.2162, 0.8538, 0.7953], ["Al", 0.318, 0.2537, 0.8817], ["Al", 0.1432, 0.7449, 0.8772], ["O", 0.6406, 0.4456, 0.7405], ["O", 0.3191, 0.1915, 0.7984], ["Pr", 0.7172, 0.1534, 0.9359], ["Pr", 0.1263, 0.2514, 0.7866], ["Pr", 0.7417, 0.018, 0.7416], ["Pr", 0.3313, 0.0152, 0.9335], ["Pr", 0.9095, 0.9701, 0.6529], ["Pr", 0.8435, 0.5488, 0.6482], ["Pr", 0.1448, 0.5879, 0.9383], ["Pr", 0.108, 0.4568, 0.6396], ["Al", 0.6372, 0.8132, 0.8957], ["O", 0.2105, 0.1202, 0.9067], ["Pr", 0.554, 0.0695, 0.8628], ["O", 0.8692, 0.5849, 0.6983], ["Al", 0.5037, 0.6893, 0.9519], ["O", 0.1579, 0.4395, 0.7001], ["O", 0.0069, 0.329, 0.7538], ["O", 0.6975, 0.6909, 0.6537], ["O", 0.5741, 0.7249, 0.8631], ["O", 0.882, 0.068, 0.6993], ["O", 0.1998, 0.3133, 0.8689], ["O", 0.5191, 0.5241, 0.6039], ["O", 0.415, 0.9988, 0.6616], ["O", 0.3004, 0.5429, 0.7571], ["O", 0.8236, 0.6741, 0.6047], ["Al", 0.4603, 0.698, 0.7434], ["O", 0.4754, 0.7063, 0.9163], ["O", 0.1846, 0.6973, 0.6587], ["O", 0.3496, 0.6803, 0.9676], ["O", 0.8701, 0.5077, 0.7847], ["O", 0.3765, 0.1825, 0.855], ["O", 0.7639, 0.7587, 0.903], ["O", 0.5044, 0.0042, 0.9645], ["O", 0.7528, 0.0436, 0.8333], ["O", 0.962, 0.3176, 0.9112], ["O", 0.6823, 0.1688, 0.7077], ["O", 0.58, 0.455, 0.8236], ["Pr", 0.8218, 0.3972, 0.7319], ["O", 0.6089, 0.3607, 0.6607], ["Pr", 0.6135, 0.4353, 0.9298], ["Pr", 0.1281, 0.7701, 0.6994], ["O", 0.4763, 0.9768, 0.6056], ["O", 0.1579, 0.816, 0.9653], ["O", 0.6614, 0.8338, 0.9656], ["O", 0.9936, 0.5232, 0.6061], ["O", 0.0188, 0.0658, 0.8287], ["Pr", 0.3867, 0.3441, 0.6392], ["Al", 0.3357, 0.5072, 0.6907], ["Al", 0.9199, 0.4286, 0.8883], ["O", 0.0924, 0.6063, 0.738], ["O", 0.6629, 0.3189, 0.9649], ["O", 0.3216, 0.6674, 0.6063], ["O", 0.6361, 0.7177, 0.7487], ["O", 0.5433, 0.1763, 0.9083], ["O", 0.0004, 0.9874, 0.9649], ["Pr", 0.6456, 0.1769, 0.633], ["O", 0.4188, 0.4022, 0.6948], ["Pr", 0.0951, 0.2009, 0.9394], ["O", 0.8801, 0.0579, 0.782], ["Pr", 0.6498, 0.5962, 0.7037], ["Pr", 0.9457, 0.7923, 0.9329], ["Pr", 0.4333, 0.172, 0.6944], ["O", 0.0682, 0.3867, 0.8132], ["O", 0.4514, 0.6765, 0.7064], ["O", 0.1819, 0.3833, 0.9675], ["O", 0.1846, 0.3387, 0.6069]]}, "structure_after_r2scan": {"lattice_angstrom": [[9.228, 5.328, 0.0], [-9.228, 5.328, 0.0], [0.0, 0.0, 47.962]], "sites_fractional": [["Si", 0.996, 0.5003, 0.5732], ["Si", 0.166, 0.8306, 0.5628], ["Si", 0.0037, 0.0006, 0.5743], ["Si", 0.1696, 0.3321, 0.5735], ["Si", 0.3332, 0.6645, 0.5728], ["Si", 0.3344, 0.1666, 0.5716], ["Si", 0.4999, 0.5, 0.5698], ["Si", 0.667, 0.8342, 0.5716], ["Si", 0.4971, 0.9931, 0.5721], ["Si", 0.6673, 0.3365, 0.572], ["Si", 0.8318, 0.6633, 0.5705], ["Si", 0.835, 0.1678, 0.5736], ["C", 0.1658, 0.6636, 0.5584], ["C", 0.3336, 0.9988, 0.558], ["C", 0.1668, 0.1651, 0.5591], ["C", 0.3327, 0.4993, 0.5585], ["C", 0.4996, 0.8305, 0.5585], ["C", 0.4995, 0.3327, 0.558], ["C", 0.6679, 0.668, 0.5576], ["C", 0.836, 0.0001, 0.5599], ["C", 0.6644, 0.165, 0.5596], ["C", 0.8337, 0.5, 0.5579], ["C", 0.9989, 0.8323, 0.5586], ["C", 0.0022, 0.3354, 0.56], ["Si", 0.1664, 0.6649, 0.5183], ["Si", 0.3341, 0.0006, 0.518], ["Si", 0.1661, 0.167, 0.5197], ["Si", 0.3331, 0.4997, 0.5193], ["Si", 0.5006, 0.8328, 0.5192], ["Si", 0.4996, 0.3333, 0.519], ["Si", 0.6666, 0.6667, 0.5187], ["Si", 0.8343, 0.0007, 0.52], ["Si", 0.6666, 0.1662, 0.5199], ["Si", 0.833, 0.4991, 0.519], ["Si", 0.999, 0.8334, 0.5182], ["Si", 0.0002, 0.3336, 0.5201], ["C", 0.1667, 0.5, 0.5059], ["C", 0.3333, 0.8333, 0.5059], ["C", 0.1667, 1.0, 0.5059], ["C", 0.3333, 0.3333, 0.5059], ["C", 0.5, 0.6667, 0.5059], ["C", 0.5, 0.1667, 0.5059], ["C", 0.6667, 0.5, 0.5059], ["C", 0.8333, 0.8333, 0.5059], ["C", 0.6667, 1.0, 0.5059], ["C", 0.8333, 0.3333, 0.5059], ["C", 0.0, 0.6667, 0.5059], ["C", 0.0, 0.1667, 0.5059], ["Si", 0.1667, 0.5, 0.4664], ["Si", 0.3333, 0.8333, 0.4664], ["Si", 0.1667, 1.0, 0.4664], ["Si", 0.3333, 0.3333, 0.4664], ["Si", 0.5, 0.6667, 0.4664], ["Si", 0.5, 0.1667, 0.4664], ["Si", 0.6667, 0.5, 0.4664], ["Si", 0.8333, 0.8333, 0.4664], ["Si", 0.6667, 1.0, 0.4664], ["Si", 0.8333, 0.3333, 0.4664], ["Si", 0.0, 0.6667, 0.4664], ["Si", 0.0, 0.1667, 0.4664], ["C", 0.1667, 0.6667, 0.4532], ["C", 0.3333, 0.0, 0.4532], ["C", 0.1667, 0.1667, 0.4532], ["C", 0.3333, 0.5, 0.4532], ["C", 0.5, 0.8333, 0.4532], ["C", 0.5, 0.3333, 0.4532], ["C", 0.6667, 0.6667, 0.4532], ["C", 0.8333, 0.0, 0.4532], ["C", 0.6667, 0.1667, 0.4532], ["C", 0.8333, 0.5, 0.4532], ["C", 0.0, 0.8333, 0.4532], ["C", 0.0, 0.3333, 0.4532], ["Si", 0.1667, 0.6667, 0.4139], ["Si", 0.3333, 0.0, 0.4139], ["Si", 0.1667, 0.1667, 0.4139], ["Si", 0.3333, 0.5, 0.4139], ["Si", 0.5, 0.8333, 0.4139], ["Si", 0.5, 0.3333, 0.4139], ["Si", 0.6667, 0.6667, 0.4139], ["Si", 0.8333, 0.0, 0.4139], ["Si", 0.6667, 0.1667, 0.4139], ["Si", 0.8333, 0.5, 0.4139], ["Si", 0.0, 0.8333, 0.4139], ["Si", 0.0, 0.3333, 0.4139], ["C", 1.0, 0.5, 0.4009], ["C", 0.1667, 0.8333, 0.4009], ["C", 0.0, 0.0, 0.4009], ["C", 0.1667, 0.3333, 0.4009], ["C", 0.3333, 0.6667, 0.4009], ["C", 0.3333, 0.1667, 0.4009], ["C", 0.5, 0.5, 0.4009], ["C", 0.6667, 0.8333, 0.4009], ["C", 0.5, 1.0, 0.4009], ["C", 0.6667, 0.3333, 0.4009], ["C", 0.8333, 0.6667, 0.4009], ["C", 0.8333, 0.1667, 0.4009], ["Si", 1.0, 0.5, 0.3614], ["Si", 0.1667, 0.8333, 0.3614], ["Si", 0.0, 0.0, 0.3614], ["Si", 0.1667, 0.3333, 0.3614], ["Si", 0.3333, 0.6667, 0.3614], ["Si", 0.3333, 0.1667, 0.3614], ["Si", 0.5, 0.5, 0.3614], ["Si", 0.6667, 0.8333, 0.3614], ["Si", 0.5, 1.0, 0.3614], ["Si", 0.6667, 0.3333, 0.3614], ["Si", 0.8333, 0.6667, 0.3614], ["Si", 0.8333, 0.1667, 0.3614], ["C", 0.1667, 0.6667, 0.3482], ["C", 0.3333, 0.0, 0.3482], ["C", 0.1667, 0.1667, 0.3482], ["C", 0.3333, 0.5, 0.3482], ["C", 0.5, 0.8333, 0.3482], ["C", 0.5, 0.3333, 0.3482], ["C", 0.6667, 0.6667, 0.3482], ["C", 0.8333, 0.0, 0.3482], ["C", 0.6667, 0.1667, 0.3482], ["C", 0.8333, 0.5, 0.3482], ["C", 0.0, 0.8333, 0.3482], ["C", 0.0, 0.3333, 0.3482], ["H", 0.1667, 0.6667, 0.3259], ["H", 0.3333, 0.0, 0.3259], ["H", 0.1667, 0.1667, 0.3259], ["H", 0.3333, 0.5, 0.3259], ["H", 0.5, 0.8333, 0.3259], ["H", 0.5, 0.3333, 0.3259], ["H", 0.6667, 0.6667, 0.3259], ["H", 0.8333, 0.0, 0.3259], ["H", 0.6667, 0.1667, 0.3259], ["H", 0.8333, 0.5, 0.3259], ["H", 0.0, 0.8333, 0.3259], ["H", 0.0, 0.3333, 0.3259], ["Si", 0.9917, 0.4965, 0.0009], ["Si", 0.1651, 0.8303, 0.9992], ["Si", 0.9976, 0.9959, 0.9995], ["Si", 0.1698, 0.3466, 0.0006], ["Si", 0.3366, 0.6702, 0.0023], ["Si", 0.3296, 0.1698, 0.9979], ["Si", 0.5014, 0.5025, 0.0001], ["Si", 0.668, 0.8368, 0.0002], ["Si", 0.5, 0.0006, 0.9994], ["Si", 0.665, 0.3281, 0.9983], ["Si", 0.8287, 0.6613, 0.999], ["Si", 0.8426, 0.1689, 0.0006], ["C", 0.1655, 0.6651, 0.0128], ["C", 0.3317, 0.0017, 0.0116], ["C", 0.1635, 0.1698, 0.0115], ["C", 0.3379, 0.5042, 0.0142], ["C", 0.5019, 0.8368, 0.0137], ["C", 0.4989, 0.3332, 0.0116], ["C", 0.6672, 0.6688, 0.0128], ["C", 0.8344, 0.9985, 0.0133], ["C", 0.6696, 0.1654, 0.0122], ["C", 0.8272, 0.4971, 0.0133], ["C", 0.9985, 0.83, 0.0121], ["C", 0.0013, 0.3368, 0.0143], ["Si", 0.1662, 0.6664, 0.0525], ["Si", 0.3329, 0.0005, 0.0517], ["Si", 0.1659, 0.1672, 0.0518], ["Si", 0.3343, 0.5005, 0.0531], ["Si", 0.5007, 0.8343, 0.0528], ["Si", 0.4999, 0.3333, 0.0517], ["Si", 0.6669, 0.667, 0.0523], ["Si", 0.8333, 0.9992, 0.0526], ["Si", 0.6674, 0.1666, 0.052], ["Si", 0.8315, 0.4991, 0.0523], ["Si", 0.9995, 0.8324, 0.052], ["Si", 0.0001, 0.3339, 0.0529], ["C", 0.1667, 0.5, 0.0655], ["C", 0.3333, 0.8333, 0.0655], ["C", 0.1667, 1.0, 0.0655], ["C", 0.3333, 0.3333, 0.0655], ["C", 0.5, 0.6667, 0.0655], ["C", 0.5, 0.1667, 0.0655], ["C", 0.6667, 0.5, 0.0655], ["C", 0.8333, 0.8333, 0.0655], ["C", 0.6667, 1.0, 0.0655], ["C", 0.8333, 0.3333, 0.0655], ["C", 0.0, 0.6667, 0.0655], ["C", 0.0, 0.1667, 0.0655], ["Si", 0.1667, 0.5, 0.105], ["Si", 0.3333, 0.8333, 0.105], ["Si", 0.1667, 1.0, 0.105], ["Si", 0.3333, 0.3333, 0.105], ["Si", 0.5, 0.6667, 0.105], ["Si", 0.5, 0.1667, 0.105], ["Si", 0.6667, 0.5, 0.105], ["Si", 0.8333, 0.8333, 0.105], ["Si", 0.6667, 1.0, 0.105], ["Si", 0.8333, 0.3333, 0.105], ["Si", 0.0, 0.6667, 0.105], ["Si", 0.0, 0.1667, 0.105], ["C", 0.1667, 0.6667, 0.1181], ["C", 0.3333, 0.0, 0.1181], ["C", 0.1667, 0.1667, 0.1181], ["C", 0.3333, 0.5, 0.1181], ["C", 0.5, 0.8333, 0.1181], ["C", 0.5, 0.3333, 0.1181], ["C", 0.6667, 0.6667, 0.1181], ["C", 0.8333, 0.0, 0.1181], ["C", 0.6667, 0.1667, 0.1181], ["C", 0.8333, 0.5, 0.1181], ["C", 0.0, 0.8333, 0.1181], ["C", 0.0, 0.3333, 0.1181], ["Si", 0.1667, 0.6667, 0.1575], ["Si", 0.3333, 0.0, 0.1575], ["Si", 0.1667, 0.1667, 0.1575], ["Si", 0.3333, 0.5, 0.1575], ["Si", 0.5, 0.8333, 0.1575], ["Si", 0.5, 0.3333, 0.1575], ["Si", 0.6667, 0.6667, 0.1575], ["Si", 0.8333, 0.0, 0.1575], ["Si", 0.6667, 0.1667, 0.1575], ["Si", 0.8333, 0.5, 0.1575], ["Si", 0.0, 0.8333, 0.1575], ["Si", 0.0, 0.3333, 0.1575], ["C", 1.0, 0.5, 0.1705], ["C", 0.1667, 0.8333, 0.1705], ["C", 0.0, 0.0, 0.1705], ["C", 0.1667, 0.3333, 0.1705], ["C", 0.3333, 0.6667, 0.1705], ["C", 0.3333, 0.1667, 0.1705], ["C", 0.5, 0.5, 0.1705], ["C", 0.6667, 0.8333, 0.1705], ["C", 0.5, 1.0, 0.1705], ["C", 0.6667, 0.3333, 0.1705], ["C", 0.8333, 0.6667, 0.1705], ["C", 0.8333, 0.1667, 0.1705], ["Si", 1.0, 0.5, 0.21], ["Si", 0.1667, 0.8333, 0.21], ["Si", 0.0, 0.0, 0.21], ["Si", 0.1667, 0.3333, 0.21], ["Si", 0.3333, 0.6667, 0.21], ["Si", 0.3333, 0.1667, 0.21], ["Si", 0.5, 0.5, 0.21], ["Si", 0.6667, 0.8333, 0.21], ["Si", 0.5, 1.0, 0.21], ["Si", 0.6667, 0.3333, 0.21], ["Si", 0.8333, 0.6667, 0.21], ["Si", 0.8333, 0.1667, 0.21], ["C", 0.1667, 0.6667, 0.2231], ["C", 0.3333, 0.0, 0.2231], ["C", 0.1667, 0.1667, 0.2231], ["C", 0.3333, 0.5, 0.2231], ["C", 0.5, 0.8333, 0.2231], ["C", 0.5, 0.3333, 0.2231], ["C", 0.6667, 0.6667, 0.2231], ["C", 0.8333, 0.0, 0.2231], ["C", 0.6667, 0.1667, 0.2231], ["C", 0.8333, 0.5, 0.2231], ["C", 0.0, 0.8333, 0.2231], ["C", 0.0, 0.3333, 0.2231], ["H", 0.1667, 0.6667, 0.2454], ["H", 0.3333, 0.0, 0.2454], ["H", 0.1667, 0.1667, 0.2454], ["H", 0.3333, 0.5, 0.2454], ["H", 0.5, 0.8333, 0.2454], ["H", 0.5, 0.3333, 0.2454], ["H", 0.6667, 0.6667, 0.2454], ["H", 0.8333, 0.0, 0.2454], ["H", 0.6667, 0.1667, 0.2454], ["H", 0.8333, 0.5, 0.2454], ["H", 0.0, 0.8333, 0.2454], ["H", 0.0, 0.3333, 0.2454], ["O", 0.8316, 0.267, 0.8588], ["O", 0.3546, 0.5283, 0.6539], ["Al", 0.1376, 0.4351, 0.7328], ["Pr", 0.2216, 0.9357, 0.6336], ["O", 0.3141, 0.7849, 0.8619], ["Al", 0.4497, 0.2169, 0.8248], ["O", 0.5057, 0.5232, 0.9652], ["Pr", 0.3359, 0.5243, 0.8744], ["O", 0.696, 0.9911, 0.6569], ["O", 0.5365, 0.1127, 0.8207], ["O", 0.8776, 0.2987, 0.6625], ["Pr", 0.6747, 0.5295, 0.7816], ["O", 0.49, 0.8351, 0.7546], ["O", 0.8347, 0.171, 0.6068], ["O", 0.1009, 0.5229, 0.8878], ["O", 0.1528, 0.7777, 0.9113], ["O", 0.6598, 0.8172, 0.6063], ["O", 0.674, 0.3551, 0.6055], ["O", 0.0066, 0.8019, 0.6612], ["Pr", 0.1611, 0.9214, 0.8295], ["O", 0.6708, 0.1447, 0.7646], ["O", 0.8077, 0.4592, 0.8984], ["O", 0.7895, 0.7335, 0.8144], ["O", 0.4257, 0.3679, 0.8989], ["O", 0.8746, 0.1687, 0.9674], ["Al", 0.6654, 0.6646, 0.6178], ["O", 0.012, 0.7141, 0.8572], ["Al", 0.7995, 0.1318, 0.6817], ["Pr", 0.75, 0.5884, 0.8564], ["Pr", 0.1107, 0.5703, 0.7855], ["O", 0.7273, 0.9472, 0.8954], ["O", 0.3168, 0.1731, 0.9637], ["O", 0.0146, 0.9846, 0.6077], ["Al", 0.8307, 0.9161, 0.8128], ["O", 0.8164, 0.6488, 0.9647], ["O", 0.2902, 0.963, 0.726], ["O", 0.9735, 0.4893, 0.9673], ["Pr", 0.4549, 0.7917, 0.6456], ["Pr", 0.4099, 0.9924, 0.7676], ["O", 0.243, 0.1118, 0.6622], ["O", 0.3428, 0.1557, 0.6051], ["Pr", 0.7912, 0.2262, 0.8055], ["Pr", 0.9356, 0.1232, 0.8652], ["O", 0.2139, 0.8135, 0.7948], ["Al", 0.2897, 0.2081, 0.8824], ["Al", 0.1421, 0.7029, 0.8778], ["O", 0.6212, 0.3972, 0.7392], ["O", 0.3119, 0.1518, 0.7989], ["Pr", 0.6984, 0.0731, 0.9346], ["Pr", 0.1136, 0.2083, 0.7864], ["Pr", 0.7418, 0.9981, 0.7406], ["Pr", 0.3347, 0.0121, 0.9337], ["Pr", 0.8981, 0.9411, 0.6522], ["Pr", 0.8429, 0.5399, 0.6472], ["Pr", 0.1516, 0.5914, 0.9398], ["Pr", 0.1126, 0.4488, 0.6396], ["Al", 0.6406, 0.7583, 0.8953], ["O", 0.1664, 0.0738, 0.9069], ["Pr", 0.5434, 0.9936, 0.8609], ["O", 0.8657, 0.5652, 0.6987], ["Al", 0.5034, 0.6769, 0.9524], ["O", 0.1588, 0.4213, 0.6977], ["O", 0.0009, 0.2839, 0.7504], ["O", 0.697, 0.6735, 0.6535], ["O", 0.5755, 0.6709, 0.8633], ["O", 0.8823, 0.0413, 0.6973], ["O", 0.1897, 0.2826, 0.8675], ["O", 0.5151, 0.5132, 0.604], ["O", 0.4252, 0.9934, 0.6612], ["O", 0.2917, 0.513, 0.7563], ["O", 0.8219, 0.6678, 0.6048], ["Al", 0.4591, 0.6662, 0.7437], ["O", 0.4781, 0.6775, 0.9163], ["O", 0.1956, 0.6903, 0.6591], ["O", 0.3541, 0.6784, 0.9676], ["O", 0.8578, 0.4636, 0.784], ["O", 0.3482, 0.1307, 0.8563], ["O", 0.7532, 0.6904, 0.9054], ["O", 0.4979, 0.9957, 0.9652], ["O", 0.7412, 0.9918, 0.8327], ["O", 0.9352, 0.254, 0.9105], ["O", 0.6911, 0.1477, 0.7076], ["O", 0.5782, 0.4035, 0.8252], ["Pr", 0.8172, 0.3688, 0.732], ["O", 0.6082, 0.3449, 0.6617], ["Pr", 0.6321, 0.4446, 0.9304], ["Pr", 0.1204, 0.743, 0.6998], ["O", 0.4742, 0.9723, 0.6058], ["O", 0.1604, 0.8163, 0.9647], ["O", 0.6566, 0.835, 0.965], ["O", 0.9945, 0.5196, 0.607], ["O", 0.0102, 0.0208, 0.8277], ["Pr", 0.393, 0.3345, 0.6395], ["Al", 0.3385, 0.4927, 0.6895], ["Al", 0.9078, 0.3771, 0.8887], ["O", 0.0795, 0.5659, 0.737], ["O", 0.6549, 0.3118, 0.9644], ["O", 0.3182, 0.6613, 0.6061], ["O", 0.627, 0.67, 0.7497], ["O", 0.5315, 0.0839, 0.905], ["O", 0.9934, 0.9837, 0.9648], ["Pr", 0.6475, 0.1676, 0.6341], ["O", 0.4122, 0.3792, 0.6933], ["Pr", 0.0877, 0.1959, 0.9397], ["O", 0.8717, 0.0176, 0.7815], ["Pr", 0.6437, 0.5635, 0.7046], ["Pr", 0.9644, 0.8068, 0.9322], ["Pr", 0.4301, 0.1544, 0.6952], ["O", 0.0594, 0.3533, 0.8108], ["O", 0.4576, 0.6547, 0.7066], ["O", 0.1834, 0.3857, 0.9669], ["O", 0.1849, 0.3326, 0.6073]]}, "definitions": "The barrier for holes is the channel's valence edge less the insulator's, and that for electrons is the insulator's conduction edge less the channel's. By our own rule, the glass's valence edge passes over one filled level for every 20 anions, which in oxides usually puts it 0.2 to 0.7 eV under the highest, and with nitrogen can put it further. Its conduction edge passes over up to as many empty levels that are spread over fewer than ten atoms.", "run_times": ["r²SCAN and HSE06 on the channel's crystal in our DFT code (8 atoms): 8 s on 16 vCPUs (Intel Xeon).", "melt, quench and vibrations of the glass with PET-MAD, 6 runs (100 atoms): 1,704 to 2,248 s each on 4 vCPUs (AMD EPYC).", "r²SCAN relaxation of the glass in our DFT code, 6 runs (100 atoms): 174 to 504 s each on 16 vCPUs (AMD EPYC).", "levels of the glass in our DFT code, once with HSE06 and twice with dielectric-dependent PBE0, 6 runs (100 atoms): 369 to 970 s each on 16 vCPUs (AMD EPYC, Intel Xeon).", "melt and quench of the insulator on the channel with PET-MAD, 10 runs (280 atoms): 522 to 3,411 s each on 16 vCPUs (AMD EPYC, Intel Xeon).", "r²SCAN relaxation of the stack in our DFT code, 10 runs (376 atoms): 216 to 668 s each on 16 vCPUs (AMD EPYC, Intel Xeon)."]}